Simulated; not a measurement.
{"formula": "Cu2MoO4", "space_group": "Fddd", "property": "self-trapping of a carrier as a small polaron", "of": {"carrier": "hole"}, "method": {"name": "r²SCAN supercell at one k-point, searched from several distortions in PBEsol, with the carrier's self-interaction avoided by taking its energy from an orbital of the distorted, neutral cell and its forces from a run with a twentieth of it", "program": "VASP 6.6.1, with our DFT code for the permittivities", "known_error": "In 34 cases in oxides and halides, of which only three were free holes, it agreed with measurement on whether a carrier traps itself."}, "notes": ["A starting distortion around a single atom was calculated for Cu and O, and for no other element.", "The remaining notes are on the crystal's structure and ground state.", "r²SCAN binds monovalent Cu in oxides too weakly against divalent Cu and the metal, by about 0.1 eV for each Cu atom in our test against measurement. So it makes Cu₂O unstable against CuO and Cu, though the real one is stable.", "r²SCAN puts Cu's and Ag's filled d levels too high, so such a compound's gap is typically 0.8 to 1.5 eV too narrow, and can close."], "caution": "The crystal's structure or ground state is in some doubt; see the notes after the results.", "structure": {"origin_choice": 2, "cell": {"a": 8.917, "b": 9.26, "c": 9.949}, "sites": [["Cu", "16g", 0.125, 0.125, 0.4927], ["Mo", "8a", 0.125, 0.125, 0.125], ["O", "32h", -0.0133, 0.267, 0.4833]], "relaxed_in": "r²SCAN", "starting_structure": "a calculated one from the Open Quantum Materials Database"}, "values": {"trapping_energy_eV": 0.0}, "ground_state": {"method": "r²SCAN", "program": "our DFT code", "energy_above_hull_meV_per_atom": 52, "magnetic_order": "none"}, "notes_on_the_results": {"notes": ["The supercell has 70 atoms, and its images lie 9.9 Å apart. In that cell, at one mean-value k-point, away from Γ, VASP relaxed five starting distortions with PBEsol, in which none bound the hole, and then the likeliest of them with r²SCAN. In r²SCAN, at that k-point, the undistorted cell's highest filled orbital is 85% on Cu and 11% on O, counting only what lies within spheres about the atoms.", "No self-trapped hole was found. From the likeliest starting structure it spread too far to count as localised in both functionals, even when the forces that it exerts on the atoms were artificially increased. So the trapping energy is given as 0. A large polaron, wider than the cell, isn't ruled out.", "The remaining notes are on the crystal's structure and ground state.", "The crystal's relaxation moved far from the starting structure."]}, "run_times": {"this_property": ["Our DFT code, r²SCAN single point (14 atoms, 4×4×4 k-mesh): 17 s on 4 vCPUs (Intel Xeon Platinum 8259CL).", "Our DFT code, r²SCAN DFPT Γ-point phonons, permittivity and Born charges with their ground state (14 atoms, 75 k-points, further k-points of its own for the field's response): 2.5 min on 4 vCPUs (Intel Xeon 6975P-C)."]}}